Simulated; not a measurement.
{"title": "Diffusion of Mo through NiAl, by Al vacancies", "series": ["Guests in NiAl, on the Al site", "Mo in intermetallic compounds, on a host atom's site"], "method": "Plane-wave PAW DFT in our DFT code, in a neutral periodic cell of the ideal crystal, of fixed size, at 0 K, with no zero-point energy or spin–orbit coupling. The learned potential PET-OMat-S 1.0 proposed starting structures, and gives none of the values. r²SCAN relaxed them with quicker settings: a 2×2×2 k-mesh, a smearing of 0.2 eV, coarser grids, larger cores for a host's late metals, and plane waves that fade out around 390 eV. r²SCAN's energies are single points at those structures, on a 6×6×6 mesh (interpolated from a coarser one) with that cutoff at 510 eV and a search for lower electronic and magnetic states, and are extrapolated from a smearing of 0.1 eV to none. PBEsol, RPBE and optB86b-vdW gave single points on the coarse mesh, with spin only where r²SCAN has moments and with those structures stretched to each one's own lattice, and take r²SCAN's correction for the mesh.", "search": "The potential found 14 forms and tried 60 paths between them. r²SCAN then made 21 relaxations, screened the saddles that could matter by single points, and made 4 climbing-image elastic bands, from bent starts. No saddle's vibrations were calculated. The search allows one vacancy, within 5.2 Å of the guest, and at most one host atom on a wrong site, so it leaves out clusters of vacancies. This is diffusion through the perfect lattice, while in a real film grain boundaries are often much faster.", "definitions": "The migration barrier is the highest saddle of the lowest path found on which the guest can travel without end, over the defect's lowest form. The pair has to travel as a whole, so the vacancy must also get round the guest, or leave it and come back. A binding energy is positive where the two attract. The activation energies are the highest saddle over the lone guest on its site, with and without the cost of making the vacancy, and hold at low temperature while few guests are paired. But where a vacancy costs less than the binding energy, most guests on these sites are paired in equilibrium, so the one with equilibrium vacancies counts from the pair, and equals the migration barrier. Clusters aren't allowed for. A guest that prefers another sort of site has to pay that difference too. A removed host atom goes to a reservoir at either of two limits. Each is where the host meets that pure element (face-centred cubic Ni; face-centred cubic Al) or, if that comes first, where the other element's vacancies cost nothing. Each method has its own limits, which are named as in r²SCAN. These are outer bounds, which ignore antisites, the host's other compounds and any that the guest would form. A relaxation volume is by how much the defect would swell a free crystal, and directions are on the conventional cell's three axes.", "known_errors": "Against measurements, the main method's activation energies with equilibrium vacancies, taken at a pure element's chemical potential or midway between the two and not at these records' narrower limits, were 51% off on average (2.25 eV, and at worst 101% too high, for Mo in MoSi₂) for 10 cases in TiC, ZrC, NbC, NiAl, MoSi₂, TiSi₂, CoSi₂ and TiN, and 9 were too high. That misses our mark for the values. The other functionals erred alike. The cell's size and the search's limits explain a part. The rest, which wasn't tested, is probably that real samples are off stoichiometry, and diffuse by clusters of defects or along boundaries. So diffusion in a real film may be many decades faster. The barrier wasn't checked apart from the other terms. In tests, a final mesh 1.6 times as dense moved 9 barriers by 0.01 eV on average (0.4% of their size, and 0.03 eV at most), and 21 vacancies' formation energies by 0.03 eV on average (1.4% of their size, and 0.13 eV at most). Cells of twice the size moved 14 barriers by 0.09 eV on average (3.0% of their size, and 0.39 eV at most), and 12 vacancies' formation energies by 0.07 eV on average (2.3% of their size, and 0.29 eV at most). VASP in our DFT code's place moved 7 barriers by 0.01 eV on average (0.3% of their size, and 0.02 eV at most), and 4 vacancies' formation energies by 0.01 eV on average (0.3% of their size, and 0.02 eV at most). The search can miss a lower path or form. Of 53 routes that a test searched again, twice as hard and with other potentials, 4 ended with a saddle or a resting form over 0.1 eV lower, and 2 with one that much higher, by up to 23% of the barrier. Binding energies are less sure in proportion. The denser mesh moved 7 of them by 0.03 eV on average (9% of their size, and 0.06 eV at most), and the larger cells moved 10 by 0.04 eV (10%, and 0.14 eV at most).", "host": {"name": "NiAl", "structure": "CsCl type", "space_group": "Pm-3m (221)", "r²SCAN lattice constants, Å": [2.864, 2.864, 2.864], "r²SCAN bulk modulus, GPa": 176, "supercell": "108 sites, at least 12.15 Å from their images", "formation energy, eV per atom": {"r²SCAN": -0.67, "PBEsol": -0.67, "RPBE": -0.64, "optB86b-vdW": -0.66}, "r²SCAN mean Bader charges, e": {"Ni": -1.94, "Al": 1.94}, "r²SCAN chemical potentials, in eV from the pure elements'": {"Ni-rich": {"Ni": 0.0, "Al": -1.34}, "Al-rich (where Ni vacancies cost nothing)": {"Ni": -1.06, "Al": -0.29}}}, "values": {"migration barrier, eV": {"r²SCAN": 2.23, "PBEsol": 2.31, "RPBE": 2.06, "optB86b-vdW": 2.15}, "vacancy's formation energy, eV": {"against pure Al": {"r²SCAN": 2.3, "PBEsol": 2.22, "RPBE": 2.08, "optB86b-vdW": 2.13}, "Ni-rich": {"r²SCAN": 0.96, "PBEsol": 0.88, "RPBE": 0.81, "optB86b-vdW": 0.82}, "Al-rich (where Ni vacancies cost nothing)": {"r²SCAN": 2.01, "PBEsol": 2.0, "RPBE": 1.86, "optB86b-vdW": 1.88}}, "activation energy with equilibrium vacancies, eV": {"Ni-rich": {"r²SCAN": 2.87, "PBEsol": 2.87, "RPBE": 2.59, "optB86b-vdW": 2.65}, "Al-rich (where Ni vacancies cost nothing)": {"r²SCAN": 3.93, "PBEsol": 3.99, "RPBE": 3.63, "optB86b-vdW": 3.72}}, "the lone vacancy": "It rebuilds itself, which gains 0.47 eV in r²SCAN with the quicker settings. Empty or shared site: Ni. An atom of Ni stands on a site of Al.", "binding energy of the lowest pair, eV": {"r²SCAN": 0.32, "PBEsol": 0.32, "RPBE": 0.28, "optB86b-vdW": 0.32}, "activation energy at a fixed concentration of vacancies, eV": {"r²SCAN": 1.91, "PBEsol": 1.99, "RPBE": 1.77, "optB86b-vdW": 1.84}, "the path's highest hop that moves the guest": {"in which": "the guest moves 2.7 Å", "its top over the lowest pair, eV": {"r²SCAN": 2.23, "PBEsol": 2.31, "RPBE": 2.06, "optB86b-vdW": 2.15}}, "directions": "That barrier is for travel in all three dimensions.", "agreement": "r²SCAN, PBEsol, RPBE and optB86b-vdW put the migration barrier from 2.06 to 2.31 eV, a spread of 11% of r²SCAN's value."}, "rates": {"about": "Each is log₁₀ of a rate in s⁻¹, as ν exp(−E/kT) with that functional's energy. ν is 3.2 THz, the frequency in a sine-shaped well of the limiting hop's r²SCAN height, length and mass. That leaves out the entropy and the number of equivalent hops, which can add two or more decades, and an error of 0.1 eV is 0.75 decades at 400 °C.", "one pair's passages over the highest saddle": {"100 °C": {"r²SCAN": -17.6, "PBEsol": -18.8, "RPBE": -15.3, "optB86b-vdW": -16.6}, "400 °C": {"r²SCAN": -4.2, "PBEsol": -4.8, "RPBE": -2.9, "optB86b-vdW": -3.6}, "800 °C": {"r²SCAN": 2.0, "PBEsol": 1.6, "RPBE": 2.8, "optB86b-vdW": 2.4}}}, "the lowest form, in r²SCAN": {"form": "The guest is on a site of Al, 0.17 Å from its centre. Empty or shared site: Ni (4.6 Å from the guest). An atom of Ni (2.6 Å from the guest) stands on a site of Al.", "guest's nearest atoms' distances, Å": {"Ni": [2.45, 2.47, 2.47, 2.47, 2.53, 2.54, 2.54, 2.54, 2.61], "Al": [2.89, 2.89, 2.9, 2.91, 3.01]}, "guest's Bader charge, e": 0.56, "guest's Bader volume, Å³": 13.7, "guest's moment, μB": 0.0, "relaxation volume, Å³": -2.2, "atoms around the guest (x y z from it, Å)": "Ni -1.52 -1.19 -1.52; Ni -1.49 -1.27 1.51; Ni 1.52 -1.27 -1.49; Ni 1.51 -1.26 1.50; Ni -1.42 1.54 -1.42; Ni -1.41 1.56 1.43; Ni 1.43 1.55 -1.41; Ni 1.42 1.56 1.42; Ni -0.04 -2.61 -0.04; Al 0.02 0.16 -2.89; Al -2.89 0.16 0.02; Al 0.01 0.16 2.90; Al 2.90 0.16 0.00; Al 0.00 3.01 0.00"}, "the highest saddle, in r²SCAN": {"on a hop in which": "the guest moves 2.7 Å", "guest's nearest atoms' distances, Å": {"Ni": [2.36, 2.36, 2.36, 2.36]}, "guest's Bader charge, e": 0.75, "guest's Bader volume, Å³": 16.2, "guest's moment, μB": 0.0, "relaxation volume, Å³": -0.4, "atoms around the guest (x y z from it, Å)": "Ni 0.00 -1.67 -1.67; Ni 0.00 -1.67 1.67; Ni 0.00 1.68 -1.67; Ni 0.00 1.68 1.67; Al -1.38 0.00 2.85; Al 1.38 0.00 2.85; Al -1.38 -2.85 0.00; Al 1.38 -2.85 0.00; Al 1.38 0.00 -2.85; Al -1.38 0.00 -2.85; Al -1.38 2.86 0.00; Al 1.39 2.86 0.00; Ni -2.76 -1.38 1.38; Ni -2.76 -1.38 -1.38; Ni 2.76 -1.38 -1.38; Ni 2.76 -1.38 1.38; Ni 2.76 1.38 1.38; Ni -2.76 1.38 1.38; Ni 2.76 1.38 -1.38; Ni -2.76 1.38 -1.38"}, "path": {"about": "Energies here are r²SCAN's with the quicker settings, over form A, which is the lowest with the final ones. These hops can be repeated without end, and each round advances the guest by 1.65 Å along [1 1 -1] on average.", "forms": {"A": {"energy, eV": 0.0, "form": "The guest is on a site of Al, 0.17 Å from its centre. Empty or shared site: Ni (4.6 Å from the guest). An atom of Ni (2.6 Å from the guest) stands on a site of Al."}, "B": {"energy, eV": 0.72, "form": "The guest is on a site of Al, 0.08 Å from its centre. Empty site: Al (2.8 Å from the guest)."}, "C": {"energy, eV": 0.67, "form": "The guest is on a site of Al, 0.03 Å from its centre. Empty site: Al (4.0 Å from the guest)."}}, "hops": [{"from": "A", "to": "B", "in which": "an atom of Ni moves 2.46 Å", "top, eV": 1.24}, {"from": "B", "to": "C", "in which": "an atom of Al moves 2.82 Å", "top, eV": 2.09}, {"from": "C", "to": "B", "in which": "an atom of Al moves 2.82 Å", "top, eV": 2.09}, {"from": "B", "to": "B", "in which": "the guest moves 2.7 Å", "top, eV": 2.19}, {"from": "B", "to": "A", "in which": "an atom of Ni moves 2.46 Å", "top, eV": 1.24}]}, "run_times": ["r²SCAN relaxation of the perfect supercell, in our DFT code (108 atoms): 32 s on 16 vCPUs (AMD EPYC).", "r²SCAN single points at the full cutoff, on the fine mesh with a search for lower electronic states, and on the coarse mesh, in our DFT code, 6 runs (107 to 108 atoms): 1,017 to 2,269 s each on 16 vCPUs (AMD EPYC).", "single points in PBEsol, RPBE, optB86b-vdW, in our DFT code, 4 runs (107 to 108 atoms): 93 to 558 s each on 8 vCPUs (AMD EPYC, Intel Xeon).", "relaxations of a reference crystal or molecule in each functional, in our DFT code, 8 runs (1 to 4 atoms): 4 to 18 s each on 8 vCPUs (AMD EPYC).", "a search for forms and paths with the learned potential PET-OMat-S 1.0, which only proposes structures (107 atoms): 645 s on 8 vCPUs (AMD EPYC).", "a stretch of the search for the lowest path, which is many r²SCAN relaxations and elastic bands, in our DFT code (107 atoms): 1,423 s on 16 vCPUs (AMD EPYC).", "a search for single sites' forms with the learned potential PET-OMat-S 1.0, which only proposes structures, 2 runs (107 to 108 atoms): 34 to 195 s each on 4 vCPUs (AMD EPYC, Intel Xeon).", "r²SCAN relaxations of one site, in our DFT code, 2 runs (107 to 108 atoms): 54 to 194 s each on 8 vCPUs (AMD EPYC).", "r²SCAN single points at the full cutoff, on the fine mesh with a search for lower electronic states, and on the coarse mesh, in our DFT code (108 atoms): 806 s on 32 vCPUs (AMD EPYC)."]}